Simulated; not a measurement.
{"formula": "CaLaNiO4", "space_group": "I4mm", "property": "magnetic ground state among collinear orders", "method": {"name": "r²SCAN+U (U = 2.4 eV on Ni)", "program": "dft", "known_error": "On oxides and halides with a U in our tests, it told rightly whether a magnet has a net moment or is an antiferromagnet in 158 of 184, missed measured ordered moments by 0.3 μB on average, and gave an order to 10 of 11 that really have none. Its competing phases and elements may have used any of our builds. Put on one zero, their energies agreed within 0.13 meV per atom in nine of ten, but about one magnetic run in fifty ended in another state."}, "notes": ["The moments are spins alone, and a site's is that within a sphere whose radius is about 0.4 of its atom's shortest bond.", "A label such as O1 counts that element's sites, in the structure's order.", "The polarisation is averaged over about 0.1 eV."], "caution": "Some of these results are doubtful; see the notes after them.", "structure": {"cell": {"a": 3.784, "c": 12.099}, "sites": [["Ca", "2a", 0, 0, 0], ["La", "2a", 0, 0, 0.2792], ["Ni", "2a", 0, 0, 0.6318], ["O", "2a", 0, 0, 0.469], ["O", "2a", 0, 0, 0.8058], ["O", "4b", 0, 0.5, 0.1365]], "relaxed_in": "r²SCAN+U (U = 2.4 eV on Ni)", "starting_structure": "a calculated one from the Alexandria database"}, "values": {"magnetic_order": "ferromagnetic", "kind_of_order_is_decided_in_this_method": false, "net_moment_μB_per_formula_unit": 1.0, "magnetisation_T": 0.13, "site_moments_μB": {"Ni": 1.15, "O1": -0.03, "O2": -0.03, "O3": -0.07}, "spin_polarisation_at_fermi_level_percent": 100, "whole_band_gap_of_the_insulating_spin_eV": 2.48, "list_of_orders": [{"order": "parallel spins", "energy_meV_per_magnetic_atom": 0}, {"order": "spins opposed in none of the Ni–Ni pairs at 3.79 Å and all at 6.60 Å", "energy_meV_per_magnetic_atom": 8.8}, {"order": "spins opposed in 1/4 of the Ni–Ni pairs at 3.79 Å and 1/4 at 6.60 Å", "energy_meV_per_magnetic_atom": 34}, {"order": "spins opposed in half of the Ni–Ni pairs at 3.79 Å and half at 6.60 Å", "energy_meV_per_magnetic_atom": 165}, {"order": "spins opposed in all of the Ni–Ni pairs at 3.79 Å and half at 6.60 Å (0.9 μB on Ni)", "energy_meV_per_magnetic_atom": 367}]}, "ground_state": {"method": "r²SCAN+U", "program": "dft", "energy_above_hull_meV_per_atom": 38}, "notes_on_the_results": {"notes": ["By their coarse meshes of k-points, the list's energies can be several meV off.", "The magnetic order is undecided, since the lowest states are too close to rank with confidence. One of them has opposed spins and no net moment, and the values are for another. The pairs that O bridges at over 140° are Ni–O–Ni at 3.78 Å (177°).", "This is the lowest state found from six collinear starts. The list's distances and energies, per Ni, are from rougher runs with fewer k-points, on the structure relaxed from parallel spins. With the two compared states relaxed and with the full k-points, the best other state lies 0.7 meV per Ni higher. The list leaves out the state without moments, which lies at +509.", "The Ni ions lie on a symmetry axis and, by a rough count from the net moment, may have their d level partly filled, and no run started from a Jahn–Teller distortion that alternates from ion to ion. So r²SCAN+U could have missed a gap that needs such a distortion, or an order of the orbitals or charges.", "The electrons with a U may settle in several states, and this is the lowest that a search found in this cell.", "It is a half-metal, with its gap in the minority spin.", "The crystal comes out as a metal with its U, which suits insulators: a U favours moments, and an order of charges or orbitals that would open a gap can be missed."]}}